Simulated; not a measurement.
{"formula": "BaCo3O6", "space_group": "C2/m", "property": "lattice thermal conductivity", "of": {"temperature_K": 300}, "method": {"name": "the phonons' Boltzmann equation with three-phonon, four-phonon and isotope scattering but none by spins, and wave-like tunnelling between branches, on forces from r²SCAN+U", "program": "The DFT code, phono3py 4.13 and FourPhonon 1.3, with our own scripts for the force constants", "known_error": "In our test of r²SCAN near 300 K on 44 crystals that are bonded in three dimensions, it lay typically 13% above single crystals' measured values and 50% above polycrystals', and one in ten was off by a factor of 2. None of those was a metal or a magnet, or held hydrogen."}, "notes": ["The conductivity is a mean over directions, for the perfect lattice as it is at 0 K, whether or not that survives to this temperature.", "The force constants were fitted to the forces in 70 randomly displaced supercells, with Born charges found by perturbation theory with PBEsol+U, on the crystal as relaxed in that, with a U of 3.32 eV on Co.", "The forces are those of the antiferromagnetic state that was calculated, at 0 K. Heat that the spins carry is left out, and so is their scattering of phonons. That scattering would lower the lattice's part, above all where the spins are disordered. In our test at 300 K, MnF₂, MnO and MnTe, and NiO and Fe₂O₃ with a U, came out at 0.7 to 1.4 times their measured conductivities, but Cr₂O₃ at 3.4 times.", "The strongest bonds set the cubic forces' share, which says little of a loosely held atom.", "The carriers' medians are weighted by the heat that each mode carries, and that of the free path needn't be the product of the other two. These medians follow whichever modes still carry the heat, so more scattering can raise them.", "The carriers' speed along a direction is only its part that way, and the figures that name no direction are of the mean.", "Branches are counted from the lowest at each wavevector.", "The phonons' mesh has 770 wavevectors, and a listed mode's share of the heat is that of all its equivalent wavevectors together. The modes nearest Γ also stand for the longer waves that the mesh misses, so their shares, and those of the lowest frequencies, depend on the mesh.", "Tunnelling between branches is in the conductivity, and is left out of the shares of the heat and of the medians.", "The grains' walls are taken to scatter every phonon. The values by axis within one grain include tunnelling.", "The crystal is taken as perfectly ordered, and any mixing of its elements on one kind of site, as in a solid solution, would usually lower the conductivity, and greatly if their masses differ widely.", "An element's sites are numbered in the order in which the structure lists them.", "The heat capacity and the diffusivity too are the vibrations' alone.", "Wavevectors q are in the reciprocal axes of the conventional cell.", "The remaining notes are on the crystal's structure and ground state.", "In our tests on oxides, the gap in r²SCAN with a U missed measured ones by 0.5 eV on average, and was about as often too wide as too narrow.", "r²SCAN+U can choose the wrong magnetic order, or give one to a crystal that really has none."], "structure": {"cell": {"a": 4.897, "b": 8.451, "c": 6.326, "beta": 103.55}, "sites": [["Ba", "2a", 0, 0, 0], ["Co", "2d", 0, 0.5, 0.5], ["Co", "4h", 0, 0.1674, 0.5], ["O", "4i", 0.2199, 0, 0.6576], ["O", "8j", 0.2128, 0.3347, 0.6595]], "relaxed_in": "r²SCAN+U (U = 2.3 eV on Co)", "starting_structure": "a guess, made by putting other elements into another crystal's structure, and relaxing or resizing it with learned potentials"}, "values": {"conductivity_W_per_m_K": 26, "conductivity_by_axis_W_per_m_K": {"a": 38, "b": 34, "c": 7.8}, "principal_conductivities_W_per_m_K": [6.0, 34, 38], "isotopically_pure_conductivity_W_per_m_K": 26, "conductivity_in_100_nm_grains_W_per_m_K": 19, "conductivity_by_axis_within_one_100_nm_grain_W_per_m_K": {"a": 29, "b": 26, "c": 4.7}, "frequency_below_which_heat_is_carried_in_100_nm_grains_cm-1": {"50%": 217, "90%": 362}, "percent_of_heat_by_the_lowest_three_branches_in_100_nm_grains": 15, "lattice_thermal_diffusivity_mm2_per_s": 11, "isochoric_heat_capacity_MJ_per_m3_K": 2.31, "heat_carriers": {"median_free_path_nm": 29, "median_speed_km_per_s": 4.4, "median_lifetime_ps": 6.5, "percent_of_heat_capacity_that_carries_half_the_heat": 6.6}, "heat_carriers_along_the_best_direction": {"median_speed_km_per_s": 3.8, "median_lifetime_ps": 6.3, "percent_of_heat_capacity_that_carries_half_the_heat": 4.4}, "heat_carriers_along_the_worst_direction": {"median_speed_km_per_s": 3.0, "median_lifetime_ps": 21, "percent_of_heat_capacity_that_carries_half_the_heat": 0.19}, "frequency_below_which_heat_is_carried_cm-1": {"50%": 205, "90%": 350}, "percent_of_heat_by_frequency_cm-1": {"0 to 50": 11, "50 to 100": 10, "100 to 150": 13, "150 to 200": 15, "200 to 250": 14, "250 to 300": 15, "300 to 350": 13, "350 to 400": 6, "over 400": 4}, "percent_of_heat_by_branch": {"1": 5, "2": 7, "3": 8, "4": 9, "5": 14, "6": 15, "7 to 30": 42}, "modes_that_carry_the_most_heat": [{"branch": 3, "at": "q = (1/11, 0, 0)", "equivalent_wavevectors": 2, "frequency_cm-1": 42, "speed_km_per_s": 5.9, "lifetime_ps": 67, "percent_of_heat": 1.2}, {"branch": 3, "at": "q = (0, 0, 1/7)", "equivalent_wavevectors": 2, "frequency_cm-1": 46, "speed_km_per_s": 5.8, "lifetime_ps": 47, "percent_of_heat": 1.0}, {"branch": 2, "at": "q = (1/11, 0, −1/7)", "equivalent_wavevectors": 2, "frequency_cm-1": 34, "speed_km_per_s": 4.1, "lifetime_ps": 87, "percent_of_heat": 0.9}, {"branch": 2, "at": "q = (1/11, 0, 0)", "equivalent_wavevectors": 2, "frequency_cm-1": 27, "speed_km_per_s": 3.8, "lifetime_ps": 85, "percent_of_heat": 0.6}, {"branch": 2, "at": "q = (0, 1/5, 1/7)", "equivalent_wavevectors": 4, "frequency_cm-1": 42, "speed_km_per_s": 3.7, "lifetime_ps": 42, "percent_of_heat": 0.6}, {"branch": 2, "at": "q = (0, 1/5, 0)", "equivalent_wavevectors": 2, "frequency_cm-1": 33, "speed_km_per_s": 3.8, "lifetime_ps": 60, "percent_of_heat": 0.6}, {"branch": 1, "at": "q = (0, 1/5, 1/7)", "equivalent_wavevectors": 4, "frequency_cm-1": 36, "speed_km_per_s": 3.6, "lifetime_ps": 43, "percent_of_heat": 0.6}, {"branch": 2, "at": "q = (1/11, 0, 1/7)", "equivalent_wavevectors": 2, "frequency_cm-1": 41, "speed_km_per_s": 4.4, "lifetime_ps": 64, "percent_of_heat": 0.6}], "heat_capacity_weighted_anharmonic_linewidth_percent_of_frequency": 0.62, "cubic_forces_at_classical_thermal_displacements_percent_of_harmonic": 13, "four_phonon_percent_of_heat_carrying_phonons_scattering": 4, "tunnelling_percent_of_conductivity": 2}, "ground_state": {"method": "r²SCAN+U", "program": "dft", "energy_above_hull_meV_per_atom": 0, "magnetic_order": "antiferromagnetic"}, "notes_on_the_results": {"notes": ["The direction of the lowest principal value lies along the normal to a and b.", "The conductivity would be 4% higher without four-phonon scattering, and 3% lower in the relaxation-time approximation.", "Our own correction for the longest sound waves, which phono3py's mesh samples poorly, gives 4% of the conductivity.", "By the fitted force constants, the lowest optical mode at Γ is 66 cm⁻¹, moving the atoms mostly along b, with 66% of its kinetic energy on Ba, 23% on Co (14% on Co2) and 11% on O; and the lowest mode of the waves that double the cell, at q = (0, 0, 1/2), is 45 cm⁻¹, moving the atoms mostly along b, with 66% of its kinetic energy on Co (43% on Co2 and 23% on Co1) and 34% on O (22% on O2 and 12% on O1). A mode can be low because its atoms are heavy, so these shares needn't show which atom is held most loosely.", "A separate calculation of its harmonic spectrum, by frozen waves, found no imaginary mode at its own wavevectors."]}, "run_times": {"this_property": ["Drawing of randomly displaced supercells: 2 s on 4 vCPUs (AMD EPYC).", "r²SCAN+U single point, 74 runs (spin-polarised): from 50 s (60 atoms, 2×2×2 k-mesh) to 6.4 min (100 atoms, 12 k-points) on 16 vCPUs, summing to 3.1 h.", "PBEsol+U single point, 4 runs (20 atoms, spin-polarised): from 11 s (24 k-points, light settings) to 15 s (40 k-points) on 4 vCPUs (AMD EPYC), summing to 51 s.", "PBEsol+U single point, 2 runs (20 atoms, spin-polarised): 15 s (144 k-points) and 26 s (192 k-points) on 16 vCPUs (AMD EPYC).", "PBEsol+U search for the lowest filling of the orbitals, 2 runs (20 atoms, 12 k-points, spin-polarised, light settings): 14 to 79 s each on 4 vCPUs (AMD EPYC).", "PBEsol+U relaxation (20 atoms, 72 k-points, spin-polarised, 8 steps): 26 s on 16 vCPUs (AMD EPYC).", "PBEsol+U single point with band energies, 3 runs (20 atoms, 144 k-points, spin-polarised): from 14 s (bands at 41 k-points) to 55 s (bands at 175 k-points) on 16 vCPUs (AMD EPYC), summing to 89 s.", "PBEsol+U DFPT permittivity and Born charges with their ground state (20 atoms, 90 k-points, further k-points of its own for the field's response, spin-polarised): 2.9 min on 16 vCPUs (AMD EPYC).", "phono3py and FourPhonon, phonon Boltzmann transport with three-phonon scattering and randomly sampled four-phonon processes, after a fit of force constants to given forces (10 atoms, 770 three-phonon q-points): 5.5 min on 16 vCPUs (AMD EPYC).", "Together these used 53 vCPU-hours."]}}